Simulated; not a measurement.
{"formula": "HfMn", "space_group": "Pm-3m", "property": "optical response and colour of a metal", "method": {"name": "r²SCAN", "program": "dft", "known_error": "In our tests on 21 metals, its reflectance near 633 nm missed the measured one by 4 percentage points in the median, but by 19 to 28 in copper, TiN and AuAl₂, and in an earlier test by 38 in VN."}, "notes": ["The spectrum is that of independent particles, without local fields or spin–orbit coupling. The free electrons' damping isn't calculated, but taken as 0.1 eV. The transitions between bands are smeared by 0.1 eV, and their lifetimes, which would smooth peaks and dips, are left out.", "A reflectance is a flat surface's at normal incidence, and the colour is that of its mirror reflection in daylight. They and ε are means over polarisations. The film is free-standing and has that mean ε, and the sunlight is AM1.5G. The sphere is far smaller than the wavelength, and a value for a range is a mean over photon energy. The dip is the lowest clear local minimum from 390 to 750 nm, and its place is only rough.", "These are the figures of the magnetic order that is given, and can change much with that order. The plasma energy and colour can be far off if the moments are false.", "The lowest plasmon is taken as the first energy at which ε₁ rises through zero with an ε₂ under 2, or under 5 if that zero is sharp. The strongest peak of energy loss can lie far higher. Over 8 eV ε₁ often grazes zero, so the plasmon can be many eV wide, and another zero could have counted. Its energy hasn't been tested against measurement.", "The remaining notes are on the crystal's structure and ground state.", "r²SCAN can give a metal moments that are too large, or that the real one lacks, and can choose the wrong order.", "r²SCAN's large moments on Mn made several metals' volumes over 5% too large in our tests."], "caution": "The crystal's structure or ground state is in some doubt; see the notes after the results.", "values": {"unscreened_plasma_energy_of_free_electrons_eV": 6.25, "lowest_plasmon_eV": 17.6, "interband_onset_eV": null, "reflectance_percent": {"450 nm": 36, "550 nm": 31, "633 nm": 37, "650 nm": 41}, "permittivity_at_633_nm": {"ε1": -0.61, "ε2": 6.5}, "dip_in_reflectance": {"wavelength_nm": 540, "reflectance_percent": 31}, "interband_ε2": {"0.5 eV": 25, "0.75 eV": 14, "1 eV": 13, "1.25 eV": 12, "1.5 eV": 8.1, "2 eV": 6.1, "3 eV": 12, "5 eV": 11}, "plasmonic_quality_−ε1/ε2_at_633_nm": 0.09, "colour_CIELAB": {"L*": 64, "a*": 6, "b*": -4, "C*": 7}, "sunlight_absorbed_by_an_opaque_piece_percent": 42, "daylight_through_a_10_nm_film_percent": 50, "absorption_of_a_small_sphere_in_water_um2_per_um3": {"400 to 700 nm": 19, "700 to 1350 nm": 8.9}, "mean_interband_ε2_from_800_to_2500_nm": 13}, "structure": {"cell": {"a": 3.292}, "sites": [["Hf", "1a", 0, 0, 0], ["Mn", "1b", 0.5, 0.5, 0.5]], "relaxed_in": "r²SCAN", "starting_structure": "a calculated one from the Alexandria database"}, "ground_state": {"method": "r²SCAN", "program": "dft", "energy_above_hull_meV_per_atom": 142, "magnetic_order": "ferromagnetic"}, "notes_on_the_results": {"notes": ["The mean ε₁ first rises through zero at 2.00 eV, but with an ε₂ of 6.6 that is too damped to count as a plasmon. The lowest zero that is sharp, or has little loss, is the plasmon at 17.60 eV.", "Up to 8 eV, the mean ε₂ of the transitions between bands has a local peak of 13 at 3.3 eV. It is already over 1 at 0.3 eV, the lowest energy that is looked at, so no onset is given. A clear window, in which it stays under 1 just above the plasmon, is looked for only where the plasmon lies under 5 eV.", "Between 0.5 and 5 eV, a small sphere of it in water absorbs with its most prominent peak at 1.84 eV, where its cross-section for each volume is 31 μm² per μm³ and ε is −2.9 + 6.4i. By 5 eV that cross-section has risen further, to 48. The sphere's plasmon needs ε₁ near −3.5 and a small ε₂.", "The remaining notes are on the crystal's structure and ground state.", "Another structure of this formula, one from the Materials Project in space group Fd-3m, lies 132 meV per atom below the crystal."]}, "run_times": {"this_property": ["r²SCAN single point with independent-particle optics (2 atoms, 5,488 k-points, 45 bands, k·p interpolation between the k-points, spin-polarised): 29 s on 4 vCPUs (AMD EPYC)."]}}